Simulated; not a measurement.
{"formula": "Sr2SnO4", "space_group": "Cmce", "property": "point defect", "of": {"defect": "interstitial H"}, "method": {"name": "DD-RSH-CAM supercell at one k-point, with the atoms held where r²SCAN left them after a search in PBEsol, and corrected for its size", "program": "VASP 6.6.1, with our DFT code for the band gap and the permittivities, and pydefect 0.10.1 for the correction", "known_error": "Hydrogen's levels were 0.13 eV from measured ones on average in eight semiconductors, though in wide gaps it came out deep where a shallow state is also seen."}, "notes": ["Charges from +1 to −1 were calculated, in a supercell of 84 atoms whose images lie 11.6 Å apart. There, at one mean-value k-point, away from Γ, VASP relaxed twelve defect structures with PBEsol, and then, with r²SCAN, the best at each charge that the defect held. A relaxation stops, often at its first step in the second functional, once it is predicted to gain under 4 meV more in the first or 8 meV in the second, and that gain is counted. One that runs out of steps may have up to 50 meV left. The size correction (after Kumagai and Oba) uses a static permittivity of 11 to 28 by axis.", "VASP then ran DD-RSH-CAM on four of the defect's structures and on the perfect cell, with the atoms held. Those are the states that were stable in r²SCAN or might become so, and the hybrid hasn't tested any other charge. The valence-band top is the perfect cell's highest level, moved by r²SCAN's step from its k-point to the true top, and the gap of 6.1 eV is DD-RSH-CAM's by our DFT code. These values leave out spin–orbit coupling, which hardly changes the ground state's gap. DD-RSH-CAM's share of exact exchange falls from 100% at short range to 28% at long range, which is the inverse of the crystal's electronic permittivity, and is half way between at 0.3 Å.", "Only its likeliest places were calculated, so a lower one may have been missed. Only the nearest neighbours are listed, so longer bonds may be left out.", "In our tests on nine oxides of Zn, Cd or main-group metals, DD-RSH-CAM's gap was always wider than the measured one, by 0.7 eV on average. So this gap may be too wide, and levels may lie nearer one edge or both than is given.", "The remaining notes are on the crystal's structure and ground state.", "The gap in r²SCAN is typically 20 to 30% too narrow, by our tests."], "caution": "Some of these results are doubtful; see the notes after them.", "structure": {"cell": {"a": 5.719, "b": 12.534, "c": 5.806}, "sites": [["Sr", "8f", 0, 0.1469, 0.4873], ["Sn", "4a", 0, 0, 0], ["O", "8e", 0.25, 0.4834, 0.25], ["O", "8f", 0, 0.1628, 0.0466]], "relaxed_in": "r²SCAN", "starting_structure": "a calculated one from the Materials Project"}, "values": {"host_band_gap_eV": 6.14, "stable_charges": [1, -1], "transition_levels": [{"charges": "+1/-1", "above_valence_band_eV": 4.81, "below_conduction_band_eV": 1.33}]}, "ground_state": {"method": "r²SCAN", "program": "our DFT code", "energy_above_hull_meV_per_atom": 0, "magnetic_order": "none"}, "notes_on_the_results": {"notes": ["As the Fermi level rises through the gap, the defect's charge goes from +1 to −1. (+1/−1) lies 4.81 eV above the valence-band top and 1.33 eV below the conduction-band bottom. It takes more than one electron at once (negative U), and there the charge 0 lies 1.08 eV higher.", "Counting from the valence-band top, the study from r²SCAN's energies, in HSE06's gap of 4.6 eV, has (+1/−1) at 3.66 eV. That puts (+1/−1) 0.95 eV below HSE06's conduction-band bottom.", "At a charge of +1, it has 1 O at 1.02 Å. At a charge of −1, it has 4 Sr at 2.34 Å and 4 O at 2.59 to 2.69 Å.", "Another form of this crystal is 1 meV per atom lower, so this one may be unstable to a distortion that this supercell can't hold."]}, "run_times": {"this_property": ["Our DFT code, r²SCAN DFPT permittivity and Born charges with their ground state (14 atoms, 48 k-points, further k-points of its own for the field's response): 14 s on 16 vCPUs (AMD EPYC).", "Our DFT code, RPA@r²SCAN dielectric matrix at one q-point with its ground state (14 atoms, 4 k-points, 868 empty bands, 150 eV screening cutoff): 17 s on 16 vCPUs (AMD EPYC).", "Our DFT code, DD-RSH-CAM single point (14 atoms, 36 k-points): 32 s on 16 vCPUs (AMD EPYC).", "Our DFT code, DD-RSH-CAM's screened stand-in single point with band energies (14 atoms, 36 k-points, bands at 1 k-point): 29 s on 16 vCPUs (AMD EPYC).", "Our DFT code, r²SCAN single point (14 atoms, 48 k-points): 7 s on 4 vCPUs (AMD EPYC).", "Our DFT code, HSE06 single point with band energies (14 atoms, 36 k-points, bands at 1 k-point): 25 s on 16 vCPUs (AMD EPYC).", "Our DFT code, r²SCAN single point with band energies (14 atoms, 90 k-points, bands at 4 k-points): 12 s on 4 vCPUs (AMD EPYC).", "Our DFT code, r²SCAN DFPT Γ-point phonons, permittivity and Born charges with their ground state (14 atoms, 48 k-points, further k-points of its own for the field's response): 28 s on 16 vCPUs (AMD EPYC).", "pydefect, finite-size charge corrections, 20 runs: 2 to 4 s each on 4 vCPUs, summing to 53 s.", "Its runs, timed or not, include those on the perfect crystal, and the semilocal search for the defect's structures."]}}